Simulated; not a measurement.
{"formula": "Ti2CoPt", "space_group": "P2/m", "property": "magnetocrystalline anisotropy and orbital moments", "method": {"name": "r²SCAN with spin–orbit coupling, in the projected form, by second variation, summed by tetrahedra", "program": "dft", "known_error": "On 20 ferromagnetic metals in our tests, given their measured structures and orders, it had the measured easy direction for 16 and the anisotropy constant within a factor of two for 10, but another order can reverse its sign. r²SCAN has no unique form for spins that can tilt. On 60 random magnets with small cells, in the DFT code but with smearing, older PAW data and coarser k-meshes, the spin–orbit part in its multicollinear form, which we trust less, differed from the projected form's by a median of 21%, and had the other sign for 6. In the projected form, second variation came within 10% of self-consistent runs for 56 of the 58 of those that had both."}, "notes": ["These values belong to the calculated collinear order, which may well not be the real one, and another order would have others.", "With so heavy an element, second variation can be a third off a self-consistent result.", "An element's sites are numbered as they come in the structure.", "The remaining notes are on the crystal's structure and ground state.", "r²SCAN puts the magnetic metals Cr, Fe and Co too low in energy beside many of their compounds, so one that has been made can seem unstable, most of all where that element is among its competing phases.", "r²SCAN can give a metal moments that are too large, or that the real one lacks, and can choose the wrong order."], "caution": "The crystal's structure or ground state is in some doubt; see the notes after the results.", "structure": {"cell": {"a": 4.52, "b": 2.901, "c": 8.858, "beta": 95.97}, "sites": [["Ti", "2m", 0.2282, 0, 0.3822], ["Ti", "2m", 0.2351, 0, 0.8461], ["Co", "2n", 0.2934, 0.5, 0.6121], ["Pt", "2n", 0.2699, 0.5, 0.1104]], "relaxed_in": "r²SCAN", "starting_structure": "a calculated one from the Alexandria database"}, "values": {"anisotropy_constant_MJ_per_m3": 0.45, "anisotropy_energy_meV_per_magnetic_atom": 0.16, "easy_axis": "[1 0 −0.06]", "hard_axis": "b", "direction_is_clear_of_the_k_point_error": true, "spin_magnetisation_T": 0.06, "orbital_moments_μB": {"spins along [1 0 −0.06]": {"Ti1": -0.001, "Ti2": -0.015, "Co": 0.045, "Pt": -0.001}, "spins along [0.45 0 1]": {"Ti1": -0.013, "Ti2": 0.011, "Co": 0.044, "Pt": 0.006}}}, "ground_state": {"method": "r²SCAN", "program": "dft", "energy_above_hull_meV_per_atom": 69, "magnetic_order": "ferrimagnetic", "kind_of_order_is_decided_in_this_method": false}, "notes_on_the_results": {"notes": ["Spin–orbit coupling is added to the collinear state by second variation. In r²SCAN the spin moments within atomic spheres are Ti1 −0.35, Ti2 −0.37, Co 1.40, Pt −0.05 μB. The magnetic atoms are taken to be those of Co.", "The easiest direction is [1 0 −0.06]. Spins along [0.45 0 1] cost 0.161 meV per magnetic atom more, and along b, the hardest, 0.229. The barrier between the first two is K = 0.45 MJ/m³, to within about 0.06 from the k-points and how they are summed.", "In meV per magnetic atom, the energy along [0.45 0 1] less that along [1 0 −0.06] is made of +0.142 from spin–orbit coupling in second variation with smearing, +0.012 from removing the smearing and +0.007 from the dipolar fields between the atoms (without a sample's shape). Half the change in each element's spin–orbit energy is Ti +0.013, Co +0.001, Pt +0.124. That splits what two elements cause together equally between them, and would add up to the first part if second order were exact.", "Orbital moments are means over a site's atoms, projected on orthogonalised (Löwdin) atomic orbitals, in second variation, and positive where parallel to the atom's spin.", "The anisotropy field 2|K|/M would be 19.9 T and the hardness 13.29, but no field, magnetic hardness or energy product is given as a value where μ₀M is under 0.2 T.", "The dipolar part is summed over the spin density of the run without spin–orbit coupling. It leaves out each atom's field on itself, taking an atom to be all the points that lie nearest to it.", "In its projected form, r²SCAN sees the spin density only along the direction that is being tested, so a tilt of the spins away from that direction has no exchange field.", "The finest k-mesh has 1,536 points. The directions' energies are summed on it by tetrahedra, which have no smearing but converge more slowly with the k-mesh. The density, the spin and orbital moments and the elements' shares have a Gaussian smearing of 0.1 eV. The PAW data and the cutoff, of 627 eV, are the defaults of the DFT code.", "The anisotropy is for 0 K, and includes the dipolar energy. We haven't tested the orbital moments against measurements. The anisotropy belongs to the distorted crystal, and can be quite different in space group Pmma, with which the relaxation began.", "The remaining notes are on the crystal's structure and ground state.", "The crystal's relaxation began in space group Pmma with 8 atoms in the primitive cell, and didn't keep that symmetry.", "The magnetic order is undecided, since an order that lay near or below parallel spins in rougher runs has no final run on this structure."]}, "run_times": {"this_property": ["r²SCAN single point (16 atoms, 192 k-points, spin-polarised): 87 s on 8 vCPUs (Intel Xeon).", "NumPy and SciPy, dipolar sum over the spin density: 9 s on 8 vCPUs (Intel Xeon).", "r²SCAN single point with force-theorem magnetic anisotropy, continued from the converged state (16 atoms, 192 k-points, 1,536-point k-mesh for the non-self-consistent bands, spin-polarised): 27 min on 8 vCPUs (Intel Xeon).", "Together these used 3.8 vCPU-hours."]}}